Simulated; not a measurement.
{"material": "amorphous Al₅₁Mg₄₉ oxide", "nominal_atomic_percent": {"Al": 22.62, "Mg": 21.73, "O": 55.65}, "how_its_cells_were_made": "The learned potential PET-MAD-S 1.6 cooled 6 melts of about 97 atoms (starting temperature 2900 to 3900 K) at 65 to 86 K/ps, with its pressure corrected to DFT's, to 45% of their starting temperature, and then to 300 K in a few ps. VASP, in r²SCAN+rVV10 without spin, then relaxed each glass's atoms and volume at 0 K. Springs kept the hot anions from pairing. So fast a quench leaves more disorder than a real glass has, and the composition may really crystallise or unmix.", "cell": "Number 5 of 6. One cell's values scatter about the glass's.", "atoms_in_the_cell": {"Al": 22, "Mg": 21, "O": 54}, "structure": {"method": "A learned potential's quench, last relaxed in r²SCAN+rVV10 by our DFT code.", "cubic_cell_side_angstrom": 10.428, "positions_angstrom": {"Al": [[2.08, 3.48, 6.15], [7.66, 8.08, 7.05], [3.66, 10.08, 9.26], [0.42, 9.43, 3.01], [8.93, 10.05, 5.1], [2.3, 4.92, 0.42], [7.39, 2.39, 5.75], [1.59, 2.25, 8.97], [6.09, 0.67, 0.77], [5.93, 10.09, 5.59], [0.89, 2.99, 1.66], [9.44, 6.82, 1.96], [9.83, 9.17, 0.18], [6.28, 3.28, 9.8], [1.88, 7.54, 8.93], [2.09, 6.37, 6.02], [5.5, 1.2, 8.06], [4.59, 8.52, 1.41], [9.66, 3.59, 7.31], [8.84, 1.43, 10.33], [5.8, 3.39, 3.88], [2.08, 0.2, 1.09]], "Mg": [[7.36, 6.89, 0.04], [4.99, 5.91, 2.14], [9.75, 0.47, 7.6], [7.64, 9.69, 2.54], [7.37, 5.44, 7.8], [2.86, 0.91, 6.39], [9.75, 6.68, 8.89], [1.1, 8.84, 6.29], [9.68, 7.01, 4.99], [3.96, 2.89, 1.43], [3.46, 8.85, 4.14], [8.82, 1.95, 2.71], [0.36, 1.73, 4.97], [1.93, 6.61, 2.88], [4.75, 5.9, 9.69], [8.9, 4.18, 10.18], [4.68, 4.21, 7.03], [7.5, 5.25, 4.72], [0.14, 4.57, 3.97], [4.49, 7.72, 7.17], [3.26, 1.24, 3.64]], "O": [[1.42, 4.84, 1.99], [1.03, 0.27, 6.52], [2.56, 6.14, 9.69], [8.03, 6.63, 6.04], [7.8, 0.81, 1.24], [1.63, 3.41, 10.31], [6.72, 4.97, 9.88], [0.36, 3.77, 5.94], [2.58, 2.71, 7.62], [5.72, 9.77, 1.9], [2.98, 7.86, 5.75], [6.49, 1.04, 6.6], [5.52, 0.17, 9.59], [4.06, 0.34, 7.67], [3.28, 8.47, 8.57], [3.03, 4.94, 6.18], [9.48, 0.17, 3.41], [3.39, 9.5, 0.6], [9.42, 4.89, 8.44], [2.31, 2.2, 5.01], [9.15, 5.94, 0.5], [6.05, 8.7, 6.68], [2.14, 9.96, 3.15], [9.26, 10.4, 9.49], [5.78, 3.46, 5.63], [1.09, 6.16, 4.62], [9.05, 5.89, 3.47], [8.92, 9.26, 6.75], [10.34, 2.27, 8.34], [8.99, 1.33, 5.81], [2.3, 1.82, 1.82], [3.78, 7.48, 2.69], [8.55, 8.33, 1.28], [4.34, 10.39, 4.89], [7.44, 2.64, 3.93], [9.72, 2.64, 0.87], [6.08, 5.07, 3.4], [5.48, 7.21, 0.63], [4.53, 2.55, 3.17], [5.6, 2.34, 0.68], [0.41, 10.11, 1.26], [5.25, 5.96, 7.77], [7.89, 7.32, 8.63], [4.0, 4.76, 0.87], [7.27, 9.71, 4.48], [10.34, 8.79, 4.71], [0.41, 8.07, 9.69], [0.1, 2.81, 3.28], [2.21, 0.75, 9.71], [7.83, 2.55, 9.47], [1.07, 7.06, 7.36], [8.1, 3.83, 6.52], [0.47, 7.72, 2.33], [5.32, 2.92, 8.41]]}}, "density": {"method": "The volume that VASP's r²SCAN+rVV10 gave after the learned potential's quench.", "known_error": "It was 4% from the measured density (root mean square) in 45 oxide glasses and dense films.", "g_per_cm3": 2.88}, "thermal_conductivity": {"method": "Calculated by the harmonic theory of Allen and Feldman, in r²SCAN+rVV10 without spin, by our plane-wave PAW DFT code. That relaxed the cell's atoms again at its volume, to 0.003 eV/Å, and found its force constants by perturbation theory, at 500 eV and Γ. They were interpolated to 4×4×4 wavevectors, with the long-ranged forces of the Born charges. A mode's diffusivity sums its couplings to the others by the heat flux, and we gave that sum's delta function a Gaussian's standard deviation of 1.4 meV, which is four spacings of the lower half of the modes. The modes have Bose–Einstein statistics, and the structure is frozen at every temperature. Anharmonicity, the long free paths of sound waves, any electrons' heat and a film's interfaces are left out.", "known_error": "It usually reads low, and it failed its check on films. For about 55 bulk oxide glasses at room temperature, it gave a median 0.8 of the measured value, and 0.65 to 1.1 for eight in ten. About a quarter of those were measured as diffusivities, which we multiplied by our own heat capacities. For 19 oxide and nitride films the median was 0.8 too, but that range was 0.5 to 1.6, and it predicted the changes between one laboratory's films no better than assuming none. In–Zn and In–Ga–Zn oxides read 0.45 to 0.75, and no oxide of Hf or Zr could be checked. Other temperatures are nearly unchecked, and the cold values can be much lower still, as Si₃N₄'s was at 100 K.", "at_300_k_w_per_m_k": 1.44, "along_x_y_and_z_at_300_k_w_per_m_k": [1.35, 1.54, 1.43], "by_temperature_w_per_m_k": {"100 K": 0.593, "150 K": 0.922, "200 K": 1.16, "250 K": 1.32, "300 K": 1.44, "400 K": 1.58, "500 K": 1.67, "600 K": 1.71}}, "dielectric_response": {"method": "Perturbation theory in r²SCAN+rVV10 by our DFT code, on a shifted 2×2×2 mesh, with the ions' part from the harmonic modes at Γ. One soft mode can dominate that part in a cell.", "known_error": "These weren't themselves checked against measurements. In 356 oxide cells both constants were a median 2% above those of a method in VASP, whose static constant erred by about 25% against measured oxides. That one was 1.6 to 1.8 times too high for five of nine films with much La or Zr, and only 0.4 to 0.6 of the four highest measured constants, those of Nb₂O₅, SrTa₂O₆, LaLuO₃ and a bismuth borate.", "electronic_dielectric_constant": 2.73, "static_dielectric_constant": 8.55, "mean_born_charges_e": {"Al": 2.57, "Mg": 1.95, "O": -1.8}}, "run_times": ["r²SCAN+rVV10 relaxation, perturbation theory with a field and Allen–Feldman sums in our DFT code (97 atoms): 432 s on 16 vCPUs (AMD EPYC)."]}